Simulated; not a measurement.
{"formula": "CuGaTeS", "space_group": "I-42d", "property": "random alloy", "of": {"alloy": "CuGa(Te1-xSx)2", "x": 0.5}, "method": {"name": "r²SCAN+rVV10 on a special quasirandom cell of 96 atoms, at 0 K and without the entropy of mixing; the gap is HSE06's without spin–orbit coupling, self-consistent on one k-point, plus what a dense mesh adds in the end members, and with degenerate band edges averaged", "program": "The DFT code, and icet 4.0 for the arrangement", "known_error": "In our tests on 14 alloys of tetrahedral semiconductors, the gap (with spin–orbit coupling, where that was calculated) was on average 0.2 eV narrower than the measured one (mostly at low temperature)."}, "notes": ["The distances are means over each shared site's 4 nearest atoms.", "The formation energy is relative to fcc Cu, α-Ga, trigonal Te and orthorhombic S₈."], "caution": "Some of these results are doubtful; see the notes after them.", "values": {"band_gap_eV": 1.29, "band_gap_with_spin_orbit_eV": 1.23, "gap_type": null, "bowing_at_this_x_eV": null, "end_members_gaps_in_this_structure_eV": {"CuGaTe2": 1.39, "CuGaS2": 2.2}, "mixing_energy_meV_per_atom": 53.9, "interaction_parameter_eV_per_shared_site": 0.431, "formation_energy_eV_per_atom": -0.462, "density_g_per_cm3": 5.44, "volume_Å3_per_atom": 22.37, "volume_above_vegards_law_percent": 0.0, "mean_nearest_neighbour_distances_Å": {"Cu–Te": 2.56, "Cu–S": 2.31, "Ga–Te": 2.59, "Ga–S": 2.34}}, "structure": {"cell": {"a": 5.65, "c": 11.211}, "sites": [["Cu", "4a", 0, 0, 0], ["Ga", "4b", 0, 0, 0.5], [{"Te": 0.5, "S": 0.5}, "8d", 0.2434, 0.25, 0.125]], "relaxed_in": "r²SCAN+rVV10", "starting_structure": "one between the relaxed CuGaTe2 and CuGaS2, both begun in the structure of CuGaTe2, which is a calculated one from the Materials Project"}, "ground_state": {"method": "r²SCAN+rVV10", "program": "dft", "energy_above_hull_meV_per_atom": 54}, "notes_on_the_results": {"notes": ["The valence top has only 49% of its weight at Γ, unlike an end member's, so the gap counts as neither direct nor indirect. It may be narrower in a larger cell.", "The gap with spin–orbit coupling is HSE06's, less the 0.06 eV that the coupling takes from r²SCAN+rVV10's gap in this cell.", "The bowing has no value, since a band edge is unlike the end members'. Taken as they stand, the gaps would give 2.02 eV.", "The structure is the supercell's average, in CuGaTe2's symmetry, and the atoms lie up to 0.47 Å from its sites. A learned potential took the relaxation's first steps, and DFT finished it."]}, "run_times": {"this_property": ["r²SCAN+rVV10 single point, 4 runs (8 atoms): from 6 s (75 k-points) to 12 s (75 k-points, spin-polarised) on 4 vCPUs (AMD EPYC), summing to 37 s.", "r²SCAN+rVV10 relaxation (8 atoms, 5×5×5 k-mesh, 5 steps): 11 s on 4 vCPUs (AMD EPYC).", "r²SCAN+rVV10 single point with band energies, 2 runs (8 atoms, 147 k-points): 7 s (bands at 3 k-points) and 17 s (bands at 70 k-points) on 4 vCPUs (AMD EPYC).", "r²SCAN+rVV10+SOC single point with band energies, 2 runs (8 atoms, 75 k-points): 14 s (bands at 8 k-points) and 35 s (with a search for the band edges over many further k-points) on 16 vCPUs (Intel Xeon).", "The learned potential PET-MAD, first guess at the structure, which DFT may not use (8 atoms): 16 s on 4 vCPUs (AMD EPYC).", "r²SCAN+rVV10 single point, 4 runs (8 atoms): from 9 s (75 k-points, spin-polarised) to 14 s (96 k-points) on 4 vCPUs (AMD EPYC), summing to 42 s.", "r²SCAN+rVV10 relaxation (8 atoms, 75 k-points, 6 steps): 10 s on 4 vCPUs (AMD EPYC).", "r²SCAN+rVV10 relaxation (96 atoms, 2×2×2 k-mesh, 5 steps): 2.3 min on 16 vCPUs (AMD EPYC).", "r²SCAN+rVV10 single point with band energies, 4 runs (8 atoms): from 6 s (12 k-points, bands at 3 k-points) to 12 s (75 k-points, bands at 61 k-points) on 4 vCPUs (AMD EPYC), summing to 34 s.", "r²SCAN+rVV10 single point with band energies (96 atoms, 1 k-point, bands at 1 k-point): 25 s on 16 vCPUs (AMD EPYC).", "The learned potential PET-MAD, relaxations of the shaken end members, with the choice of their supercell (96 atoms): 2.3 min on 4 vCPUs (AMD EPYC).", "HSE06 single point with band energies, 4 runs (8 atoms, bands at 3 k-points): from 14 s to 22 s (both of those: 12 k-points) on 16 vCPUs (AMD EPYC), summing to 76 s.", "icet and the learned potential PET-MAD, search for a special quasirandom structure, and its relaxation to start DFT from (96 atoms): 2.1 min on 4 vCPUs (AMD EPYC).", "r²SCAN+rVV10+SOC single point with band energies, 2 runs (8 atoms, 12 k-points, bands at 3 k-points): 13 to 23 s each on 4 vCPUs (AMD EPYC).", "r²SCAN+rVV10+SOC single point with band energies (96 atoms, 1 k-point, bands at 1 k-point): 2.0 min on 16 vCPUs (AMD EPYC).", "HSE06 single point with unfolded bands (96 atoms, 1 k-point, bands at 1 k-point): 20 min on 32 vCPUs (AMD EPYC).", "Together these used 13 vCPU-hours.", "Of these, the runs added for a random alloy's supercell (methods run: r²SCAN+rVV10, a learned potential, HSE06, r²SCAN+rVV10+SOC) used 13 vCPU-hours.", "A calculation may also rest on runs that weren't added for it.", "Its runs, timed or not, include those on its pure end members."]}}